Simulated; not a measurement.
{"formula": "Ca4RuAg", "space_group": "C2/c", "property": "electric field gradients and quadrupole couplings", "method": {"name": "r²SCAN", "program": "dft", "known_error": "In our tests on 74 crystals, 83 quadrupole couplings of various elements lay typically 10% from the measured ones, and within 25% four times in five, though small ones can be far off."}, "notes": ["The gradients are for atoms at rest. Vzz is the tensor's principal value of largest size. A coupling is the size of eQVzz/h, for the isotope's tabulated quadrupole moment Q (Stone, IAEA, INDC(NDS)-0833, 2021). A site's number counts its element's sites in the structure's order."], "caution": "Some of these results are doubtful; see the notes after them.", "structure": {"cell": {"a": 9.338, "b": 13.636, "c": 6.527, "beta": 122.45}, "sites": [["Ca", "8f", 0.1155, 0.1682, 0.0874], ["Ca", "8f", 0.2146, 0.4393, 0.2874], ["Ru", "4e", 0, 0.0017, 0.25], ["Ag", "4e", 0, 0.6373, 0.25]], "relaxed_in": "r²SCAN", "starting_structure": "a calculated one from the Alexandria database"}, "values": {"sites": {"Ca1": {"Vzz_1e21_V_per_m2": -1.56, "asymmetry": 0.15, "Vzz_axis": "towards a neighbouring Ru", "isotope": "43Ca", "quadrupole_coupling_size_MHz": 1.54, "highest_NQR_line_MHz": 0.329}, "Ca2": {"Vzz_1e21_V_per_m2": -1.81, "asymmetry": 0.98, "isotope": "43Ca", "quadrupole_coupling_size_MHz": 1.79, "highest_NQR_line_MHz": 0.343}, "Ru": {"Vzz_1e21_V_per_m2": -9.89, "asymmetry": 0.15, "isotope": "101Ru", "quadrupole_coupling_size_MHz": 110, "highest_NQR_line_MHz": 32.9}, "Ag": {"Vzz_1e21_V_per_m2": -2.81, "asymmetry": 0.93}}}, "ground_state": {"method": "r²SCAN", "program": "dft", "energy_above_hull_meV_per_atom": 73, "magnetic_order": "none"}, "notes_on_the_results": {"notes": ["At Ru and Ag, a coarser mesh of k-points may change the gradient by up to a quarter, or by 0.04 × 10²¹ V/m² where it is small.", "Where the asymmetry is near 1, Vzz's sign and axis say little."]}, "run_times": {"this_property": ["r²SCAN single point with electric field gradients, 2 runs (12 atoms): 14 s (288 k-points) and 22 s (540 k-points) on 16 vCPUs (AMD EPYC)."]}}